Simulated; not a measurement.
{"formula": "Ag", "space_group": "Fm-3m", "property": "relaxed structure and ground state", "method": {"name": "r²SCAN+D3", "program": "dft", "in_general": "The crystal is relaxed with density functional theory in a plane-wave PAW code, using r²SCAN+D3, with spin. That is r²SCAN, a meta-GGA functional, with the D3(BJ) correction for dispersion forces. DFT starts from a learned potential's guess (PET-MAD or PET-OMat) where that lies near the starting structure, and from the starting structure too where the guess goes far. A few collinear magnetic orders are tried wherever a moment survives, and the relaxation keeps the starting symmetry unless such an order lowers it. All this is at 0 K, for perfectly ordered crystals, without zero-point energy, spin–orbit coupling or a Hubbard U. D3 adds an attraction between pairs of atoms, whose strength goes by their elements and their numbers of neighbours. It is used with Becke–Johnson damping and without its three-body term. D4 has one, but its pair terms differ too, since they depend on charges and have other fitted numbers. In the binding between layers, chains or molecules, that difference outweighed the triples in about half of 38 crystals that we compared. For some elements the pairs' strength can change abruptly with the number of neighbours, which put steps of up to 75 meV per atom in the energies of their measured crystals as we scaled the cells. Such steps turned up with Cr, Mn, Fe, Co, Ni, Ge, Mo, Tc, Ru, Pd, In, Sn, W, Re, Tl and Pb, though seldom with some of them."}, "structure": {"cell": {"a": 4.071}, "sites": [["Ag", "4a", 0, 0, 0]], "relaxed_in": "r²SCAN+D3", "starting_structure": "a measured one from the Crystallography Open Database", "before_relaxation": {"space_group": "Fm-3m", "cell": {"a": 4.086}, "sites": [["Ag", "4a", 0, 0, 0]]}}, "values": {"volume_Å3_per_atom": 16.87, "density_g_per_cm3": 10.62, "formation_energy_eV_per_atom": 0.0, "band_gap_eV": 0.0, "magnetic_order": "none"}, "measured": ["Measured at 293 K: a = 4.086 Å (Suh et al., Journal of Materials Science, 1988; COD 9013045). The relaxed volume is 1.1% smaller."], "notes_on_the_results": {"notes": ["Relaxed Ag: space group Fm-3m, 1 atom in the primitive cell, 16.87 Å³ per atom, 10.62 g/cm³", "Neighbours: Ag has 12 Ag at 2.88 Å [cuboctahedron].", "Formation energy: 0.000 eV per atom, from fcc Ag (space group Fm-3m).", "Magnetism: no moments. No lower state came from starting with parallel spins.", "Band gap (r²SCAN+D3): none, so it is a metal. The density of states at the Fermi level, averaged over about 0.1 eV, is 0.25 per eV per atom."]}, "run_times": {"this_calculation": ["r²SCAN+D3 single point, 3 runs (1 atom): from 2 s (8×8×8 k-mesh, spin-polarised) to 5 s (15×15×15 k-mesh, spin-polarised, light settings) on 4 vCPUs, summing to 9 s.", "r²SCAN+D3 relaxation, 2 runs (1 atom): 6 s (17×17×17 k-mesh, 5 steps) and 14 s (23×23×23 k-mesh, 4 steps) on 4 vCPUs.", "r²SCAN+D3 single point with band energies (1 atom, 14×14×14 k-mesh, bands at 376 k-points): 3 s on 4 vCPUs (AMD EPYC).", "s-dftd3, D3 dispersion energies at several volumes (1 atom): 1 s on 4 vCPUs (AMD EPYC).", "Together these used 2.2 vCPU-minutes."]}}